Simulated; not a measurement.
{"formula": "Zn2(BO3)(OH)", "space_group": "P2_1", "property": "lattice thermal conductivity", "of": {"temperature_K": 600}, "method": {"name": "the phonons' Boltzmann equation with three-phonon, four-phonon and isotope scattering, and wave-like tunnelling between branches, on forces from r²SCAN", "program": "The DFT code, phono3py 4.13 and FourPhonon 1.3, with our own scripts for the force constants", "known_error": "In our tests near 300 K, some in PBEsol, crystals that were too anharmonic for this method or had imaginary modes came out at 0.3 to 4 times the measured value."}, "notes": ["The crystal is taken as perfectly ordered, and any mixing of its elements on one kind of site, as in a solid solution, would usually lower the conductivity, and greatly if their masses differ widely.", "An element's sites are numbered in the order in which the structure lists them.", "Wavevectors q are in the reciprocal axes of the conventional cell.", "The remaining notes are on the crystal's structure and ground state.", "The gap in r²SCAN is typically 20 to 30% too narrow, by our tests."], "caution": "Some of these results are doubtful; see the notes after them.", "values": {"conductivity_W_per_m_K": null}, "structure": {"cell": {"a": 5.668, "b": 4.922, "c": 6.808, "beta": 98.31}, "sites": [["Zn", "2a", 0.0572, 0, 0.1454], ["Zn", "2a", 0.4273, 0.5171, 0.6277], ["H", "2a", 0.0208, 0.6783, 0.5345], ["B", "2a", 0.3268, 0.5021, 0.2078], ["O", "2a", 0.0822, 0.5174, 0.6089], ["O", "2a", 0.1553, 0.6375, 0.0816], ["O", "2a", 0.3456, 0.2243, 0.1922], ["O", "2a", 0.4719, 0.6376, 0.3549]], "relaxed_in": "r²SCAN", "starting_structure": "a calculated one from the Open Quantum Materials Database"}, "ground_state": {"method": "r²SCAN", "program": "dft", "energy_above_hull_meV_per_atom": 9, "magnetic_order": "none"}, "notes_on_the_results": {"notes": ["The conductivity isn't settled, since the calculation gives its phonons a mean width of 10.4% of their frequencies, which is too wide for the method, whose limit is 8%. That width may be the method's error, since the crystal has stiff bonds, with phonons up to 3552 cm⁻¹, and where such bonds swing, as in a molecular ion, this method can overstate four-phonon scattering. Without four-phonon scattering, whose calculated rates are unsure once they are so high, the mean width would be 4.2%. The fitted force constants give no imaginary phonon.", "The solution itself came to 2.11 W/(m K), as a mean over directions. That and the figures below may be far off, and count as no values. In our tests, crystals that were too anharmonic mostly came out at 0.4 to 0.9 times their measured conductivities, but CuI at 4 times. The force constants were fitted to the forces in 142 randomly displaced supercells, with Born charges found by perturbation theory with r²SCAN.", "By direction, the solution came to 1.83 W/(m K) along a, 2.88 along b and 1.43 along c, and its principal values are 1.04, 2.41 and 2.88. The lowest lies 32° from c.", "The heat capacity is 2.91 MJ/(m³ K). In displacements as large as classical thermal motion's, the cubic forces are 24% of the harmonic ones. The strongest bonds set that figure, which says little of a loosely held atom. Over all the modes, most of which carry little heat, the phonons' widths are on average 10.4% of their frequencies, and would be 4.2% without four-phonon scattering. Four-phonon collisions make 36% of the scattering of those that carry the heat.", "Half of the heat is carried by phonons below 45 cm⁻¹, and nine tenths below 97, in a spectrum that reaches 3552 and whose widest gap runs from 1364 to 3481. Half is carried by free paths of over 16 nm, in modes that hold 0.49% of the heat capacity. Half is carried by phonons that are faster than 2.8 km/s, and half by those that live longer than 5.5 ps. These medians follow whichever modes still carry the heat, so more scattering can raise them. Those figures are of the mean over directions. In the worst one, half of the heat is carried by modes that hold 0.38% of the heat capacity, and the carriers' velocities have a median component that way of 1.3 km/s, and their lifetimes a median of 6.2 ps. In the best, those are 0.27%, 2.9 km/s and 4.3 ps.", "By frequency, 43% of the heat is carried below 40 cm⁻¹, and from there, in steps of 20 cm⁻¹, the shares are 29, 12, 6, 2, 1 and 1%, with 4% above 160. By branch, counted from the lowest at each wavevector, the first 6 carry 22, 43, 21, 3, 3 and 1%, and the other 42 together 7%.", "These are the 8 modes with the largest shares of the heat on this mesh of 441 wavevectors, each with its number of equivalent wavevectors, its frequency, speed and lifetime, and their joint share: branch 2 at q = (1/7, 1/9, 0), ×4, 35 cm⁻¹, 3.4 km/s, 18 ps, 4.6%; branch 2 at q = (0, 1/9, 1/7), ×4, 35 cm⁻¹, 3.7 km/s, 15 ps, 4.1%; branch 2 at q = (0, 1/9, 0), ×2, 29 cm⁻¹, 3.8 km/s, 21 ps, 3.5%; branch 2 at q = (1/7, 0, 0), ×2, 27 cm⁻¹, 3.6 km/s, 17 ps, 2.9%; branch 2 at q = (0, 0, 1/7), ×2, 21 cm⁻¹, 3.3 km/s, 25 ps, 2.9%; branch 2 at q = (1/7, 1/9, −1/7), ×4, 34 cm⁻¹, 3.2 km/s, 13 ps, 2.7%; branch 3 at q = (0, 0, 1/7), ×2, 28 cm⁻¹, 4.6 km/s, 11 ps, 2.5%; branch 1 at q = (1/7, 0, 0), ×2, 21 cm⁻¹, 2.3 km/s, 31 ps, 2.3%. The modes nearest Γ also stand for the longer waves that the mesh misses, so their shares, and those of the lowest frequencies, depend on the mesh. The four-phonon rates are sampled at random, so the lifetime and share of a mode that is scattered mostly that way can be far off.", "It would be 49% higher without four-phonon scattering, 1% higher with one isotope of each element, and the same by relaxation times, which treat every collision as resisting the flow. Tunnelling between modes gives 28% of it, or 0.59 W/(m K), which is left out of the shares of the heat above. Our own correction for the longest sound waves, which phono3py's mesh samples poorly, gives 13% of the conductivity. In grains of 100 nm, whose walls scatter every phonon, it is 1.78 W/(m K), or 84% as much. That includes 0.59 W/(m K) of tunnelling, which was calculated again with the walls' scattering added to the modes' widths. Of the heat in those grains, tunnelling aside, half is carried below 50 cm⁻¹ and nine tenths below 107, and the lowest three branches carry 83%. With tunnelling, the conductivity within such a grain is 1.50 W/(m K) along a, 2.44 along b and 1.24 along c. Tunnelling isn't calculated again for the mean values without four-phonon scattering and with one isotope of each element, but is held at 0.59 W/(m K).", "By the fitted force constants, the lowest optical mode at Γ is 83 cm⁻¹, moving the atoms mostly along a, with 79% of its kinetic energy on Zn (47% on Zn1 and 32% on Zn2) and 20% on O; and the lowest mode of the waves that double the cell, at q = (0, 0, 1/2), is 28 cm⁻¹, with 68% of its kinetic energy on Zn (47% on Zn2 and 21% on Zn1) and 28% on O (10% on O4). Under 40 cm⁻¹ the fit can be off by tens of cm⁻¹, and can hide a weak instability. A mode can be low because its atoms are heavy, so these shares needn't show which atom is held most loosely.", "At 600 K its phonons are strongly damped. Heat then also shifts their frequencies, which is left out, and can change the value by a third or more. The widths and the four-phonon share may be too high, and the conductivity too low, since the crystal has stiff bonds, with phonons up to 3552 cm⁻¹, and where such bonds swing, as in a molecular ion, this method can overstate four-phonon scattering. Hydrogen's zero-point motion is large, and its effect on the force constants is left out. In our test, r²SCAN gave LiH 1.5 times its measured conductivity, and NaH 3 times a pressed pellet's.", "A separate calculation of its harmonic spectrum, by frozen waves, found no imaginary mode at its own wavevectors."]}, "run_times": {"this_property": ["Drawing of randomly displaced supercells: 3 s on 4 vCPUs (AMD EPYC).", "r²SCAN single point, 98 runs: from 5 s (64 atoms, 6 k-points) to 12 s (80 atoms, 2×2×2 k-mesh) on 16 vCPUs (AMD EPYC), summing to 14 min.", "r²SCAN single point, 48 runs: from 10 s (64 atoms, 4 k-points) to 16 s (48 atoms, 2×2×2 k-mesh) on 4 vCPUs (AMD EPYC), summing to 10 min.", "r²SCAN DFPT permittivity and Born charges with their ground state (16 atoms, 48 k-points, further k-points of its own for the field's response): 39 s on 4 vCPUs (Intel Xeon 6975P-C).", "phono3py and FourPhonon, phonon Boltzmann transport with three-phonon scattering and randomly sampled four-phonon processes, after a fit of force constants to given forces (16 atoms, 441 three-phonon q-points): 6.5 min on 16 vCPUs (AMD EPYC).", "Together these used 6.1 vCPU-hours."]}}